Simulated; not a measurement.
{"formula": "BaYCuSeS2", "space_group": "Cmcm", "property": "electronic permittivity and Born charges", "method": {"name": "HSE06 perturbation theory, with the ions held, on the structure from r²SCAN", "program": "dft", "known_error": "In our tests of HSE06 on 19 crystals without moments, the electronic permittivity was typically 2% from the measured one, and at worst 35% too low."}, "notes": ["The indices and the reflectance, at normal incidence, hold well below the gap and above the vibrations, and the polarisability is by Clausius and Mossotti's relation. A single permittivity is a mean over directions, and the single index and the reflectance follow from the mean electronic permittivity. The principal indices are listed lowest first, and the birefringence is their spread.", "Tensors have x along a and y in the plane of a and b, and a Born tensor is that of the atom at its site's listed position, with a row for each direction of the field.", "The structure's stability wasn't tested in HSE06.", "The remaining notes are on the crystal's structure and ground state.", "r²SCAN puts Cu's and Ag's filled d levels too high, so such a compound's gap is typically 0.6 to 1.1 eV too narrow, and can close."], "caution": "Some of these results are doubtful; see the notes after them.", "values": {"electronic_permittivity": 5.71, "refractive_index": 2.39, "principal_refractive_indices": [2.292, 2.433, 2.443], "birefringence": 0.151, "reflectance_below_the_gap": 0.168, "electronic_polarisability_Å3_per_formula_unit": 21.5, "electronic_permittivity_tensor": [[5.97, 0, 0], [0, 5.25, 0], [0, 0, 5.92]], "born_charges_e": [{"site": "Ba", "mean": 2.91, "tensor": [[2.71, 0, 0], [0, 3.66, 0], [0, 0, 2.37]]}, {"site": "Y", "mean": 3.69, "tensor": [[4.27, 0, 0], [0, 2.24, 0.09], [0, 0.34, 4.56]]}, {"site": "Cu", "mean": 0.44, "tensor": [[0.58, 0, 0], [0, 0.39, 0], [0, 0, 0.35]]}, {"site": "Se", "mean": -2.26, "tensor": [[-1.98, 0, 0], [0, -1.94, 0], [0, 0, -2.85]]}, {"site": "S", "mean": -2.39, "tensor": [[-2.79, 0, 0], [0, -2.18, 0.3], [0, 0.43, -2.21]]}]}, "structure": {"cell": {"a": 4.056, "b": 13.781, "c": 10.526}, "sites": [["Ba", "4c", 0, 0.2439, 0.25], ["Y", "4a", 0, 0, 0], ["Cu", "4c", 0, 0.532, 0.25], ["Se", "4c", 0, 0.9259, 0.25], ["S", "8f", 0, 0.3732, 0.5679]], "relaxed_in": "r²SCAN", "starting_structure": "a calculated one from the Open Quantum Materials Database"}, "ground_state": {"method": "r²SCAN", "program": "dft", "energy_above_hull_meV_per_atom": 21, "magnetic_order": "none"}, "notes_on_the_results": {"notes": ["Those differ slightly, which adds to the error of any difference between the runs, and can by itself fail a check.", "The field's k-mesh was a little too coarse. So HSE06's response is corrected by two thirds of the change that r²SCAN shows from that mesh to a converged one, since HSE06's electronic permittivity changed by about that share in our tests. Uncorrected, the mean electronic permittivity is 5.61.", "Where the gap without exact exchange is narrow or closed, as it is here, HSE06's electronic permittivity can be far off."]}, "run_times": {"this_property": ["HSE06 single point (12 atoms, 24 k-points): 16 s on 16 vCPUs (AMD EPYC).", "HSE06 DFPT permittivity and Born charges with their ground state (12 atoms, 24 k-points): 13 min on 32 vCPUs (AMD EPYC).", "r²SCAN DFPT permittivity and Born charges with their ground state (12 atoms, 24 k-points): 70 s on 16 vCPUs (AMD EPYC).", "r²SCAN DFPT permittivity and Born charges with their ground state (12 atoms, 96 k-points, further k-points of its own for the field's response): 32 s on 16 vCPUs (AMD EPYC).", "Together these used 7.5 vCPU-hours."]}}